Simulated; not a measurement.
{"formula": "Ca2NH", "space_group": "Fd-3m", "property": "quasiparticle band gap", "method": {"name": "G₀W₀ from r²SCAN, without phonons or spin–orbit coupling", "program": "dft", "known_error": "In our tests on 44 semiconductors without heavy atoms, none an oxide, G₀W₀ from r²SCAN missed the measured band gap by 0.15 eV on average, and was more often too wide."}, "notes": ["Excitons absorb light below this gap: by some tens of meV in a covalent semiconductor, by up to several tenths of an eV in an oxide, and by 1 to 4 eV where molecular ions or separate groups, such as NO₂⁻ or VO₄³⁻, hold them.", "The DFT code gives the quasiparticle levels, and our own scripts extrapolate them in plane waves and k-points and interpolate them onto a denser mesh of k-points."], "caution": "Some of these results are doubtful; see the notes after them.", "structure": {"origin_choice": 2, "cell": {"a": 10.061}, "sites": [["Ca", "32e", 0.238, 0.238, 0.238], ["N", "16c", 0, 0, 0], ["H", "16d", 0.5, 0.5, 0.5]], "relaxed_in": "r²SCAN", "starting_structure": "a measured one, of the deuterated compound, from the Crystallography Open Database"}, "values": {"band_gap_eV": 2.88, "gap_type": "indirect, but nearly direct", "valence_top_at": "L", "conduction_bottom_at": "Γ", "least_direct_gap_eV": 2.91, "least_direct_gap_at": "Γ", "numerical_error_eV": 0.07, "quasiparticle_weight_at_valence_top": 0.73, "quasiparticle_weight_at_conduction_bottom": 0.8, "gap_between_the_same_states_in_r²SCAN_eV": 1.92, "gap_between_the_same_states_with_bare_exchange_eV": 8.8}, "ground_state": {"method": "r²SCAN", "program": "dft", "energy_above_hull_meV_per_atom": 0, "band_gap_eV": 1.92, "magnetic_order": "none"}, "notes_on_the_results": {"notes": ["Other k-points, in another valley or along a flat band, lie so near an edge in energy that whether the gap is direct is too close to tell. Taken at face value, the valence band is 0.03 eV lower at Γ than at L.", "On 27 k-points, with the screening and the empty bands cut off at 100 eV, G₀W₀'s gap is an unconverged 2.49 eV. Extrapolating the mesh, from 8 and 27 points, changes that by +0.02 eV. Extrapolating the basis, by runs with harder PAW files and cutoffs of up to 260 eV on a coarser mesh, and by a remainder that is fitted to higher cutoffs in small cells, changes it by +0.37 eV. An edge lies between the mesh's points, where the correction is interpolated. The numerical error is about ±0.07 eV, mostly from the basis."]}, "run_times": {"this_property": ["G₀W₀@r²SCAN quasiparticle energies with their ground state, 5 runs (16 atoms): from 11 s (4 k-points, 630 bands, 100 eV screening cutoff) to 62 s (4 k-points, 1,277 bands, 165 eV screening cutoff) on 4 vCPUs (Intel Xeon), summing to 2.2 min.", "G₀W₀@r²SCAN quasiparticle energies with their ground state (16 atoms, 4 k-points, 2,476 bands, 260 eV screening cutoff): 21 s on 16 vCPUs (AMD EPYC).", "r²SCAN single point with band energies (16 atoms, 4×4×4 k-mesh, bands at 3 k-points): 13 s on 4 vCPUs (Intel Xeon).", "Together these used 15 vCPU-minutes."]}}